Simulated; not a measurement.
{"formula": "BaSrAgSn", "space_group": "F-43m", "property": "Bader charges", "method": {"name": "r²SCAN, with Bader's analysis of the density", "program": "our DFT code", "known_error": "In our tests on over 100 crystals, our DFT code's and VASP's mean charges of an element differed by 0.01 e in the median, and by about 0.3 e at most, in perchlorates, where our DFT code's match a calculation with all the electrons."}, "notes": ["A Bader charge is not an oxidation state: in a salt it's usually smaller, and in an alloy it also counts how the atoms share the space.", "Our own script averages the atoms' charges, and gives any maximum of the density on a bond between two like atoms of a non-metal or metalloid to those atoms.", "Electrons between the atoms, as in an electride, count as an atom's unless the density has a maximum there.", "The values leave out spin–orbit coupling."], "values": {"mean_charges_e": {"Ba": 1.15, "Sr": 1.35, "Ag": -0.84, "Sn": -1.66}, "mean_basin_volumes_Å3": {"Ba": 29.1, "Sr": 22.1, "Ag": 36.0, "Sn": 48.8}}, "structure": {"cell": {"a": 8.162}, "sites": [["Ba", "4a", 0, 0, 0], ["Sr", "4b", 0.5, 0.5, 0.5], ["Ag", "4c", 0.25, 0.25, 0.25], ["Sn", "4d", 0.75, 0.75, 0.75]], "relaxed_in": "r²SCAN", "starting_structure": "a calculated one from the Alexandria database"}, "ground_state": {"method": "r²SCAN", "program": "our DFT code", "energy_above_hull_meV_per_atom": 108, "magnetic_order": "none"}, "run_times": {"this_property": ["Our DFT code, r²SCAN single point with Bader charges (4 atoms, 12×12×12 k-mesh): 10 s on 4 vCPUs (AMD EPYC)."]}}